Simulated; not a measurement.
{"formula": "Sr4AlNbO8", "space_group": "P2_1/c", "property": "point defect", "of": {"defect": "O vacancy", "site": ["O", "4e", 0.049, 0.7099, 0.8747]}, "method": {"name": "DD-RSH-CAM supercell at one k-point, with the atoms held where r²SCAN left them after a search in PBEsol, and corrected for its size", "program": "VASP 6.6.1, with our DFT code for the band gap and the permittivities, and pydefect 0.10.1 for the correction", "known_error": "Seven anion vacancies' levels were 0.2 eV from measured ones on average."}, "notes": ["VASP then ran DD-RSH-CAM on three of the defect's structures and on the perfect cell, with the atoms held. Those are the states that were stable in r²SCAN or might become so, and the hybrid hasn't tested any other charge. The valence-band top is the perfect cell's highest level, moved by r²SCAN's step from its k-point to the true top, and the gap of 6.2 eV is DD-RSH-CAM's by our DFT code. DD-RSH-CAM's share of exact exchange falls from 100% at short range to 28% at long range, which is the inverse of the crystal's electronic permittivity, and is half way between at 0.3 Å. Where a band edge is made of d levels whose shell isn't full, DD-RSH-CAM's gap can be far too wide: by 1 to 3 eV in the monoxides from MnO to NiO (Liu et al., 2020, J. Phys.: Condens. Matter 32, 015502). In our tests it is 0.7 eV too wide in TiO₂, whose shell is empty, and in LiCoO₂, whose cobalt has no moment, it is 6.5 eV where HSE06 gives 4.2.", "The exact exchange is cut off at 7.3 Å, the radius of a sphere of the supercell's volume, but the nearest images lie only 9.2 Å apart. A bond's or an ion's electrons spread over an Å or two, so they partly exchange with their own copies, which lowers the valence band, and can put a level in DD-RSH-CAM too high in the gap by perhaps 0.2 eV.", "The remaining notes are on the crystal's structure and ground state.", "In a wide-gap oxide of Ti, V, Nb, Ta, Mo or W, the gap in r²SCAN is typically 0 to 15% below the measured edge of absorption, by our tests."], "caution": "Some of these results are doubtful; see the notes after them.", "values": {"stable_charges": null, "transition_levels": null}, "structure": {"cell": {"a": 7.175, "b": 5.821, "c": 19.715, "beta": 97.55}, "sites": [["Sr", "4e", 0.0019, 0.2499, 0.3651], ["Sr", "4e", 0.2115, 0.2205, 0.5463], ["Sr", "4e", 0.3611, 0.7162, 0.7906], ["Sr", "4e", 0.4738, 0.7516, 0.0966], ["Al", "4e", 0.2321, 0.7163, 0.4428], ["Nb", "4e", 0.1609, 0.2406, 0.7111], ["O", "4e", 0.0026, 0.5108, 0.7442], ["O", "4e", 0.049, 0.7099, 0.8747], ["O", "4e", 0.1604, 0.699, 0.0219], ["O", "4e", 0.2526, 0.0844, 0.9431], ["O", "4e", 0.2885, 0.0333, 0.1617], ["O", "4e", 0.2964, 0.5097, 0.1786], ["O", "4e", 0.3212, 0.2239, 0.2948], ["O", "4e", 0.439, 0.6589, 0.9216]], "relaxed_in": "r²SCAN", "starting_structure": "a calculated one from the Materials Project"}, "ground_state": {"method": "r²SCAN", "program": "our DFT code", "energy_above_hull_meV_per_atom": 5, "magnetic_order": "none"}, "notes_on_the_results": {"notes": ["Charges from +2 to 0 were calculated, in a supercell of 112 atoms whose images lie 9.2 Å apart. There, at one mean-value k-point, away from Γ, VASP relaxed nine defect structures with PBEsol, and then, with r²SCAN, the best at each charge that the defect held. A relaxation stops, often at its first step in the second functional, once it is predicted to gain under 4 meV more in the first or 8 meV in the second, and that gain is counted. One that runs out of steps may have up to 50 meV left. The size correction (after Kumagai and Oba) uses a static permittivity of 16 to 43 by axis. Of three sites it is on the one that is lowest at a charge of +2, by 0.25 and 0.32 eV in PBEsol. Its other charges were started only there, and on another site its levels may differ. Of the eight sites that O has, only three were calculated.", "Its levels in DD-RSH-CAM aren't settled, since the exact exchange reaches too far for a supercell of this shape.", "Counting from the valence-band top, the study from r²SCAN's energies, in HSE06's gap of 4.6 eV, has (+2/+1) at 3.25 eV; (+1/0) at 3.60 eV. That puts (+2/+1) 1.36 eV and (+1/0) 1.01 eV below HSE06's conduction-band bottom.", "These further numbers aren't settled. By DD-RSH-CAM's own states, at +2, +1 and 0, (+2/+1) lies 1.69 eV below the conduction-band bottom, and (+1/0) lies 1.49 eV below the conduction-band bottom."]}, "run_times": {"this_property": ["Our DFT code, r²SCAN DFPT permittivity and Born charges with their ground state (56 atoms, 12 k-points, further k-points of its own for the field's response): 70 s on 16 vCPUs (AMD EPYC).", "Our DFT code, RPA@r²SCAN dielectric matrix at one q-point with its ground state (56 atoms, 2 k-points, 3,405 empty bands, 100 eV screening cutoff): 8.2 min on 16 vCPUs (AMD EPYC).", "Our DFT code, DD-RSH-CAM single point (56 atoms, 8 k-points): 4.1 min on 32 vCPUs (Intel Xeon).", "Our DFT code, DD-RSH-CAM's screened stand-in single point with band energies (56 atoms, 8 k-points, bands at 1 k-point): 4.6 min on 32 vCPUs (AMD EPYC).", "Our DFT code, r²SCAN single point (56 atoms, 12 k-points): 9 s on 16 vCPUs (AMD EPYC).", "Our DFT code, HSE06 single point with band energies (56 atoms, 8 k-points, bands at 1 k-point): 3.5 min on 32 vCPUs (Intel Xeon).", "Our DFT code, r²SCAN single point with band energies (56 atoms, 24 k-points, bands at 4 k-points): 17 s on 16 vCPUs (AMD EPYC).", "Our DFT code, r²SCAN DFPT Γ-point phonons, permittivity and Born charges with their ground state (56 atoms, 12 k-points, further k-points of its own for the field's response): 4.1 min on 16 vCPUs (AMD EPYC).", "pydefect, finite-size charge corrections, 10 runs: 2 to 4 s each on 4 vCPUs, summing to 35 s.", "Its runs, timed or not, include those on the perfect crystal, and the semilocal search for the defect's structures."]}}